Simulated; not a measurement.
{"subject": "Diffusion of one Mn adatom on Pt(111) under 3% of biaxial tension", "series": ["Adatoms on Pt(111) under 3% of biaxial tension, in which the adatom changes", "Mn adatoms on Pt(111), under strain, in which the biaxial strain changes"], "substrate": "The cell has Pt₆₄ and one adatom, in 11.42 × 11.42 Å at 60°, and is 22.3 Å high. It was cut from the fcc crystal (a = 3.918 Å in PBEsol), with close-packed rows along x, and its lowest 32 atoms are held. The clean slab was relaxed in each semilocal method, also from one random shake, which found nothing lower by over 0.02 eV. No other reconstruction was tried, whatever the real face does.", "method": {"PBEsol": "Plane-wave PAW in the DFT code, with a cutoff of 420 eV (the middle of a smooth one), 3 × 3 k-points centred on Γ, Gaussian smearing of 0.15 eV extrapolated to zero, and a dipole correction. Spin is collinear, with a free moment. Each site and saddle is converged to 0.03 eV/Å on DFT's own forces, and each saddle's DFT curvature along its path is negative or nearly zero, unless a doubt says otherwise. Forces had an SCF tolerance of 1e-6 eV an atom, which is looser than the default. Each energy had the default, and the program's search for lower electronic states. In a magnetic slab that search keeps the order of the slab's moments.", "r²SCAN+rVV10": "Converged in the same way at its own lattice constant (+0.2%), with a cutoff of 570 eV. Its points began at PBEsol's, and it had no search of its own for other sites or paths.", "RPBE": "Converged in the same way at its own lattice constant (+1.9%), with a cutoff of 420 eV. Its points began at PBEsol's, and it had no search of its own for other sites or paths.", "search": "The learned potential PET-OMat-S v1.0.0, corrected to this case's 12 PBEsol points, proposed the structures. From 6 unlike places it found 2 sites and traced 2 paths between sites, and 4 exchanges with one surface atom, of which DFT followed the lowest if it came within about 0.6 eV of the hops. Every energy here is DFT's, but which sites a saddle joins, and the stability of each point in other directions, rest on that corrected potential. An exchange that DFT didn't follow can still end far below the adatom's lowest site.", "left_out": "The energies have no zero-point or thermal part, and no spin–orbit coupling. The cell is neutral, and the surface has no defects but those named."}, "known_errors": ["No measurement on a strained, capped, alloyed or partly covered metal was compared. Against 87 measured barriers on flat faces, mostly of metals, r²SCAN+rVV10's median error is 26% (0.08 eV), more often too high than too low, which misses our mark of 20%. Between cases that share an adatom or a substrate and differ by over 0.1 eV, it has the right order in 169 of 186 pairs, with a mean error of 47% of the mean difference. The measurements have errors too, and those of different laboratories sometimes differ severalfold. On the 67 that all three have, the median errors are 25% in r²SCAN+rVV10, 26% in PBEsol and 19% in RPBE.", "Against 26 measured adsorption energies of metal atoms, nearly all on metals, r²SCAN+rVV10's median error is 26% (0.53 eV; always guessing the measured median gives 15%), and it binds too strongly in 21. That misses our mark of 10%.", "A harder search from other starts, begun on another potential, was made for 24 random cases of this sort. It changed none of 31 barriers by over 0.03 eV, and 2 more had a value in only one of the searches. Rearranged structures are only met by chance, and it met one over 0.1 eV below the usual search's lowest in 1 of those cases. In one its lowest site was 1.6 eV (20%) higher.", "In 15 random cases on flat metals, two more layers with a finer k-mesh and more vacuum changed barriers by a mean of 0.01 eV (2% of their mean size) and at most 0.03 eV, and adsorption energies by a mean of 0.04 eV (1% or less of their mean size) and at most 0.14 eV. In 1 case the larger cell gave no barrier. In one more the two cells' lowest sites were unlike structures, 2.8 eV apart.", "In 11 random cases on flat metals, a wider cell changed barriers by a mean of 0.01 eV (3% of their mean size) and at most 0.07 eV, and adsorption energies by a mean of 0.04 eV (1% of their mean size) and at most 0.11 eV. In one more the two cells' lowest sites were unlike structures, 1.1 eV apart."], "meanings": "An adsorption energy is from the clean slab and the free atom, and is negative where the atom binds. A barrier for hopping is the highest saddle on the lowest route that was found from the adatom's lowest site to a copy of it, less that site's energy. A structure counts as rearranged, and not as a site, if an atom of the slab has left its place, or if the adatom lies over 2 Å below where it would touch the slab from above (by covalent radii).", "doubts": ["Some of these results are doubtful; see the notes after them."], "energies_eV": {"barrier for hopping, in the easiest direction": {"PBEsol": 0.163, "r²SCAN+rVV10": 0.153, "RPBE": 0.139}, "adsorption energy": {"PBEsol": -4.501, "r²SCAN+rVV10": -4.364, "RPBE": -3.628}}, "agreement_between_methods": ["The barrier for hopping spans 0.024 eV among these 3 methods, or 16% of their mean size.", "The adsorption energy spans 0.873 eV among these 3 methods, or 21% of their mean size.", "They agree on the sign of each energy that more than one of them gives."], "rates_per_second": {"about": "At 25, 100, 250 and 400 °C, for crossing one copy of that saddle from the site that its barrier counts from, by transition-state theory with no tunnelling or recrossing. Every method takes PBEsol's prefactors, which treat the adatom alone, on a held slab, as a quantum harmonic oscillator. The prefactors haven't been checked against measurements, and an error of 0.1 eV in a barrier changes a rate 49-fold at 25 °C and 5.6-fold at 400 °C.", "hopping, in the easiest direction": {"prefactor": "2.9e12, 2.9e12, 2.9e12, 2.9e12 (from vibrations of 4.0, 4.0 and 5.9 THz at the site, and 5.5 and 6.2 THz across the saddle)", "note": "The barrier is under 3 kT from 400 °C in PBEsol, r²SCAN+rVV10 and RPBE. The motion is then no longer by separate hops, and the rate is only a scale.", "PBEsol": "5.0e9, 1.8e10, 7.7e10, 1.7e11", "r²SCAN+rVV10": "7.4e9, 2.5e10, 9.6e10, 2.1e11", "RPBE": "1.3e10, 3.8e10, 1.3e11, 2.6e11", "fastest_over_slowest": "2.5, 2.1, 1.7, 1.5"}}, "routes_in_PBEsol": {"barrier for hopping, in the easiest direction": "Routes of this height span the whole plane. On the corrected potential one of them has 2 moves, of 1.6 and 1.7 Å, and advances by (1.4, -2.5) Å."}, "sites_and_saddles_in_PBEsol": {"lowest site": {"place": "an hcp hollow (above an atom of the second layer)", "nearest_neighbours_A": "3 Pt at 2.46", "height_over_the_clean_slab's_outermost_atom_A": 1.69, "most_displaced_atom_of_the_slab": "Pt, by 0.18 Å", "adatom's_Bader_charge_e": 0.81, "adatom's_Hirshfeld_moment_muB": 4.23, "cell's_moment_muB": 3.82, "change_in_the_work_function_eV": -0.66, "atoms_around_the_adatom_A": "Mn 0.00 0.00 0.00; Pt 1.58 0.91 -1.65; Pt -1.58 0.91 -1.65; Pt 0.00 -1.82 -1.65; Pt 0.00 3.29 -1.68; Pt 2.85 -1.65 -1.68; Pt -2.85 -1.65 -1.68; Pt 0.00 0.00 -3.78"}, "saddle of the hop": {"energy_over_the_lowest_site_eV": 0.163, "place": "a bridge", "nearest_neighbours_A": "2 Pt at 2.39, 1 Pt at 2.85", "height_over_the_clean_slab's_outermost_atom_A": 1.74, "most_displaced_atom_of_the_slab": "Pt, by 0.23 Å", "adatom's_Bader_charge_e": 0.81, "adatom's_Hirshfeld_moment_muB": 4.25, "cell's_moment_muB": 3.7, "change_in_the_work_function_eV": -0.7, "adatom's_rough_share_of_the_motion_along_the_path": 0.92, "atoms_around_the_adatom_A": "Mn 0.00 0.00 0.00; Pt 0.79 1.46 -1.72; Pt -0.87 -1.41 -1.72; Pt 2.02 -1.16 -1.65; Pt -2.14 1.24 -1.67; Pt -0.74 0.43 -3.85; Pt 3.56 1.28 -1.73; Pt 0.67 -3.72 -1.73"}, "other site 1": {"energy_over_the_lowest_site_eV": 0.033, "place": "an fcc hollow (above no atom of the second layer)", "nearest_neighbours_A": "3 Pt at 2.45", "height_over_the_clean_slab's_outermost_atom_A": 1.73, "most_displaced_atom_of_the_slab": "Pt, by 0.15 Å", "adatom's_Bader_charge_e": 0.8, "adatom's_Hirshfeld_moment_muB": 4.13, "cell's_moment_muB": 3.18, "change_in_the_work_function_eV": -0.69, "atoms_around_the_adatom_A": "Mn 0.00 0.00 0.00; Pt 0.00 1.79 -1.67; Pt -1.55 -0.89 -1.67; Pt 1.55 -0.90 -1.67; Pt 2.86 1.65 -1.71; Pt -2.86 1.65 -1.71; Pt 0.00 -3.30 -1.71; Pt 1.41 0.81 -3.87; Pt -1.41 0.81 -3.87; Pt 0.00 -1.63 -3.87"}}, "clean_surface": {"work_function_eV": {"PBEsol": 5.74, "r²SCAN+rVV10": 5.69, "RPBE": 5.46}, "top_layer's_d_band_centre_from_the_Fermi_level_eV": {"PBEsol": {"Pt": -2.2}}, "largest_Hirshfeld_moment_of_an_atom_muB": {"PBEsol": 0.0, "r²SCAN+rVV10": 0.39, "RPBE": 0.0}}, "free_atom": {"moment_muB": {"PBEsol": 5.0, "r²SCAN+rVV10": 5.0, "RPBE": 5.0}}, "notes_on_the_results": {"doubts": ["For the clean slab, the program warned in RPBE that it couldn't rule out a lower magnetic state.", "The clean slab is magnetic in r²SCAN+rVV10 (up to 0.39 μB on an atom), but not in PBEsol and RPBE. That magnetism may be an error of the functional, which its values then carry."]}, "run_times": ["r²SCAN+rVV10 relaxation of a bulk metal in the DFT code (1 atoms): 10 s on 8 vCPUs (AMD EPYC).", "r²SCAN+rVV10 relaxation of a clean slab (64 atoms): 1,389 s on 16 vCPUs (AMD EPYC).", "PBEsol relaxation of a bulk metal in the DFT code (1 atoms): 7 s on 8 vCPUs (AMD EPYC).", "PBEsol relaxation of a clean slab, 2 runs (64 atoms): 61 to 450 s each on 16 vCPUs (AMD EPYC 9755).", "search for sites and paths on the learned potential PET-OMat-S v1.0.0 (65 atoms): 130 s on 8 vCPUs (AMD EPYC).", "PBEsol single points that steer the search in the DFT code, 3 runs (65 atoms): 13 to 15 s each on one H100.", "search for sites and paths on the learned potential PET-OMat-S v1.0.0, corrected to the DFT points so far, 2 runs (65 atoms): 75 to 144 s each on 8 vCPUs (AMD EPYC, Intel Xeon).", "PBEsol points that settle a minimum, and its search for lower states, in the DFT code, 2 runs (65 atoms): 37 to 39 s each on one H100.", "PBEsol points that settle a saddle, and its search for lower states, in the DFT code (65 atoms): 32 s on one H100.", "PBEsol single point of a clean slab, with the search for lower states, in the DFT code (64 atoms): 286 s on 16 vCPUs (AMD EPYC).", "PBEsol states of a free atom in the DFT code (1 atoms): 10 s on 8 vCPUs (AMD EPYC).", "PBEsol single points for the adatom's vibrations in the DFT code, 2 runs (65 atoms): 24 to 27 s each on one H100.", "r²SCAN+rVV10 single point of a clean slab, with the search for lower states, in the DFT code (64 atoms): 1,028 s on 16 vCPUs (AMD EPYC 9755).", "r²SCAN+rVV10 states of a free atom in the DFT code (1 atoms): 38 s on 8 vCPUs (AMD EPYC).", "r²SCAN+rVV10 points that settle a minimum, and its search for lower states, in the DFT code, 2 runs (65 atoms): 46 to 53 s each on one H100.", "r²SCAN+rVV10 points that settle a saddle, and its search for lower states, in the DFT code (65 atoms): 51 s on one H100.", "RPBE relaxation of a bulk metal in the DFT code (1 atoms): 8 s on 8 vCPUs (AMD EPYC).", "RPBE relaxation of a clean slab, 2 runs (64 atoms): 93 to 1,305 s each on 16 vCPUs (AMD EPYC 9755, Intel Xeon).", "RPBE single point of a clean slab, with the search for lower states, in the DFT code (64 atoms): 1,497 s on 16 vCPUs (Intel Xeon 6975P-C).", "RPBE states of a free atom in the DFT code (1 atoms): 13 s on 8 vCPUs (AMD EPYC).", "RPBE points that settle a minimum, and its search for lower states, in the DFT code, 2 runs (65 atoms): 31 to 34 s each on one H100.", "RPBE points that settle a saddle, and its search for lower states, in the DFT code (65 atoms): 30 s on one H100."]}